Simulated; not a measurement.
{"formula": "CaAu5", "space_group": "F-43m", "property": "pair of antisites", "of": {"defect": "Au and Ca on each other's sites", "charge": 0}, "method": {"name": "r²SCAN supercell, relaxed in a fixed cell", "program": "our DFT code", "known_error": "It wasn't checked against measurement; in our tests larger cells changed it by up to 0.52 eV, and may change it by more where the two atoms aren't neighbours or leave their sites."}, "notes": ["An element's sites are numbered in the order in which the structure lists them.", "The values leave out spin–orbit coupling."], "caution": "The crystal's structure or ground state is in some doubt; see the notes after the results.", "values": {"energy_to_exchange_two_nearby_atoms_eV": null}, "structure": {"cell": {"a": 7.794}, "sites": [["Ca", "4a", 0, 0, 0], ["Au", "4c", 0.25, 0.25, 0.25], ["Au", "16e", 0.6247, 0.6247, 0.6247]], "relaxed_in": "r²SCAN", "starting_structure": "a calculated one from the Materials Project"}, "ground_state": {"method": "r²SCAN", "program": "our DFT code", "energy_above_hull_meV_per_atom": 1, "magnetic_order": "none"}, "notes_on_the_results": {"notes": ["Its energy isn't settled. One Au lies 6.5 Å away, about as far as the supercell reaches, yet its bond to one Au, which is 5.1 Å from the defect, goes from 3.23 to 3.72 Å. So the distortion may be that of the defect and its copies together, and a lone one's may differ. In a supercell of 48 atoms that repeats every 11.0 Å, the calculation gave 1.06 eV for the exchange of Au1–Ca (3.37 Å). A lone swap's energy in this crystal may be very different, so nothing here counts as a value. A learned potential (PET-OMat) gave DFT its first guess.", "The remaining notes are on the crystal's structure and ground state.", "Only estimates put some other structures of this formula higher, so one may still be lower. They rest partly on a stored DFT result in VASP's r²SCAN+rVV10, shifted by a fit to the scale of our DFT code's r²SCAN, and partly on a structure that a learned potential relaxed, and DFT didn't."]}, "run_times": {"this_property": ["The learned potential PET-OMat, relaxations of a supercell with an antisite pair (48 atoms, 2 defect positions): 50 s on 16 vCPUs (AMD EPYC).", "Our DFT code, r²SCAN relaxation in a fixed cell, 4 runs (48 atoms, 16 k-points): from 18 s (4 steps) to 55 s (6 steps) on 16 vCPUs (AMD EPYC), summing to 2.9 min.", "Our DFT code, r²SCAN single point, 2 runs (6 atoms): 8 s (128 k-points) and 18 s (12×12×12 k-mesh) on 4 vCPUs (AMD EPYC).", "Our DFT code, r²SCAN single point, 3 runs (48 atoms, 6×6×6 k-mesh): 1.9 to 7.2 min each on 16 vCPUs (AMD EPYC), summing to 13 min.", "Together these used 4.4 vCPU-hours.", "Its runs, timed or not, include those on the perfect crystal."]}}